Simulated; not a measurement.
{"formula": "Cs4NaCr3Br12", "space_group": "Im-3m", "property": "relaxed structure and formation energy", "method": {"name": "r²SCAN+U+rVV10 (U = 1 eV on Cr)", "program": "dft", "known_error": "On oxides and halides with a U in our tests, it missed measured formation enthalpies by 0.03 eV per atom and volumes by 2% on average. Its competing phases and elements may have used any of our builds. Put on one zero, their energies agreed within 0.13 meV per atom in nine of ten, but about one magnetic run in fifty ended in another state."}, "notes": ["A learned potential took the relaxation's first steps, and DFT finished it. No distortion of lower symmetry was looked for, except any that an order of spins or orbitals brings, so the crystal may be unstable against one.", "The hull is built from a list of measured and predicted phases of these elements, in the same method. Most of those were relaxed by a learned potential and then loosely by DFT, which in a few left the potential's cell as it was.", "The energies of the metals with a U, and of O₂, F₂ and Cl₂, each have a shift that is fitted to measured formation enthalpies.", "The states at the Fermi level are averaged over about 0.1 eV.", "A label such as Br1 counts that element's sites, in the structure's order.", "The formation energy is relative to bcc Cs, bcc Na, Cr's fitted energy and solid Br₂.", "Our list of phases has no other structure of this formula, so none was compared.", "r²SCAN+U+rVV10 can choose the wrong magnetic order, or give one to a crystal that really has none."], "caution": "Some of these results are doubtful; see the notes after them.", "values": {"formation_energy_eV_per_atom": -1.537, "energy_above_hull_meV_per_atom": 5, "band_gap_eV": 0.0, "states_at_fermi_level_per_eV_per_atom": 0.08, "unenhanced_sommerfeld_coefficient_mJ_per_K2_per_mol_of_atoms": 0.18, "density_g_per_cm3": 4.54, "volume_Å3_per_atom": 30.53, "magnetic_order": "ferromagnetic", "kind_of_order_is_decided_in_this_method": true, "net_moment_μB_per_formula_unit": 11.0, "dimensions_of_bonding": 3, "is_polar": false, "nearest_neighbours_Å": {"Cr–Br": 2.5, "Na–Br": 2.84, "Cs–Br": 3.78}, "neighbours": {"Cs": "12 Br at 3.78 Å [CsBr₁₂ cuboctahedron]", "Na": "6 Br at 2.84 Å [NaBr₆ octahedron]", "Cr": "6 Br (2 at 2.50 and 4 at 2.67 Å) [CrBr₆ octahedron]", "Br1": "2 Cr at 2.67 Å (180° apart) and 4 Cs at 3.78 Å", "Br2": "1 Cr at 2.50 Å, 1 Na at 2.84 Å and 4 Cs at 3.78 Å"}, "lowest_mixture_of_other_formulas": [{"formula": "CsCrBr3", "space_group": "C2/c", "share_of_atoms": 0.5, "formation_energy_eV_per_atom": -1.456, "structure_is_from": "the Materials Project"}, {"formula": "Cs3Cr2Br9", "space_group": "P6_3/mmc", "share_of_atoms": 0.35, "formation_energy_eV_per_atom": -1.518, "structure_is_from": "the Materials Project"}, {"formula": "NaBr", "space_group": "Fm-3m", "share_of_atoms": 0.1, "formation_energy_eV_per_atom": -1.8, "structure_is_from": "the Materials Project"}, {"formula": "CsBr", "space_group": "Pm-3m", "share_of_atoms": 0.05, "formation_energy_eV_per_atom": -2.06, "structure_is_from": "the Materials Project"}], "energy_above_that_mixture_meV_per_atom": 5}, "structure": {"cell": {"a": 10.689}, "sites": [["Cs", "8c", 0.25, 0.25, 0.25], ["Na", "2a", 0, 0, 0], ["Cr", "6b", 0, 0.5, 0.5], ["Br", "12d", 0.25, 0, 0.5], ["Br", "12e", 0.266, 0, 0]], "relaxed_in": "r²SCAN+U+rVV10 (U = 1 eV on Cr)", "before_relaxation": {"source": "a calculated one from the Alexandria database", "space_group": "Im-3m", "cell": {"a": 10.886}, "sites": [["Cs", "8c", 0.25, 0.25, 0.25], ["Na", "2a", 0, 0, 0], ["Cr", "6b", 0, 0.5, 0.5], ["Br", "12d", 0.25, 0, 0.5], ["Br", "12e", 0.2696, 0, 0]]}}, "notes_on_the_results": {"notes": ["Through its 6 Br, Na shares corners with 6 Cr. Through its 6 Br, Cr shares corners with 2 Na and 4 Cr (Cr–Br–Cr 180°). That count leaves out Cs.", "The gap depends on the magnetic order: on the k-points of the final runs in r²SCAN+U+rVV10, an order with opposed spins at +16.0 meV per Cr has a gap of about 0.3 eV, where the given order has none.", "The Cr ions lie on a symmetry axis and, by a rough count from the net moment, may have their d level partly filled, and no run started from a Jahn–Teller distortion that alternates from ion to ion. So r²SCAN+U+rVV10 could have missed a gap that needs such a distortion, or an order of the orbitals or charges.", "Occupations of the d shells' natural orbitals, out of 1 for each spin, with U = 1 eV on Cr: Cr, majority 0.99 × 3, 0.76, 0.40 and minority 0.18, 0.12, 0.06 × 2, 0.04.", "The electrons with a U may settle in several states, and this is the lowest that a search found in this cell.", "The crystal comes out as a metal with its U, which suits insulators: a U favours moments, and an order of charges or orbitals that would open a gap can be missed."]}, "run_times": {"relaxation_and_ground_state": ["The learned potential PET-OMat, first guess at the structure, which DFT may not use (20 atoms): 10 s on 4 vCPUs (AMD EPYC).", "r²SCAN+U+rVV10 single point, 4 runs (20 atoms, spin-polarised): from 21 s (2×2×2 k-mesh, light settings) to 35 s (3×3×3 k-mesh) on 4 vCPUs (Intel Xeon), summing to 1.8 min.", "r²SCAN+U+rVV10 single point, 8 runs (spin-polarised): from 12 s (20 atoms, 4×4×4 k-mesh, light settings) to 2.7 min (80 atoms, 64 k-points) on 16 vCPUs, summing to 6.2 min.", "r²SCAN+U+rVV10 search for the lowest filling of the orbitals, 2 runs (20 atoms, 2×2×2 k-mesh, spin-polarised, light settings): 36 to 42 s each on 4 vCPUs (Intel Xeon).", "r²SCAN+U+rVV10 relaxation, 3 runs (spin-polarised): from 25 s (20 atoms, 4×4×4 k-mesh, 5 steps) to 2.6 min (80 atoms, 16 k-points, 7 steps) on 16 vCPUs (Intel Xeon), summing to 3.8 min.", "r²SCAN+U+rVV10 single point with band energies, 2 runs (20 atoms, 256 k-points, spin-polarised): 38 s (bands at 11 k-points) and 41 s (bands at 32 k-points) on 16 vCPUs (Intel Xeon).", "Together these used 3.3 vCPU-hours."]}}